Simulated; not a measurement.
{"film": "Ni2Si", "face": "δ-Ni₂Si(100)", "precursor": "Ni(Me-amd)2", "co_reactants": ["SiH3Cl"], "abbreviations": {"HMe-amd": "N,N'-dimethylacetamidine, C4H10N2", "Me-amd": "N,N'-dimethylacetamidinate, C4H9N2"}, "about": "A calculated cycle of thermal atomic layer deposition (ALD), in growth on one face of the film itself, so it says nothing of nucleation on another material. Its values are calculated, and use a measurement only where they say so. The precursor and the process may never have been tried, and volatility wasn't calculated. * marks an adsorbed species, (g) a gas and (s) a solid. Formulas show which atoms are joined, and no multiple bonds.", "caveat": "In rev-vdW-DF2's tests of this slab with Cl, CO and an adatom, a finer k-mesh than the energies' moved an energy of adsorption by up to 0.007 eV (0.5%), a wider cell (where the site was the same) by 0.009 eV (0.7%), and more held layers by 0.07 eV (5.0%), where the percentages are of those energies' mean size. The film is taken to be this form of the crystal, though it may grow in another, or be amorphous.", "series": ["Thermal ALD on δ-Ni₂Si(100) with SiH3Cl, in which the metal's precursor changes", "Thermal ALD on δ-Ni₂Si(100) from Ni(Me-amd)2, in which the co-reactant changes", "Thermal ALD from Ni(Me-amd)2 and SiH3Cl, in which the film or its face changes"], "conditions": "Ni(Me-amd)2 at 10 Pa for 2 s, then SiH3Cl at 100 Pa for 10 s, each followed by 5 s in vacuum.", "method": {"slab": "The slab was cut from the crystal at rev-vdW-DF2's lattice (a = 5.016, b = 3.715, c = 7.040 Å), and is 6.9 Å thick, with its lowest 44% of atoms held and Ni outermost. In rev-vdW-DF2 it had the lowest surface energy, by only 1 to 3%, of 57 endings of 9 low-index faces that aren't polar, each in its smallest cell, at chemical potentials midway between those of the film's equilibria with its two neighbouring solids.", "dft": "Plane-wave PAW DFT in our DFT code. Each adsorbed fragment and each step was calculated alone on a slab about 11 to 14 Å wide. Learned potentials proposed poses and paths, and rev-vdW-DF2 gave the structures and the adsorbates' harmonic vibrations. r²SCAN+rVV10, optB88-vdW and RPBE are single points on those. optB88-vdW is close kin to rev-vdW-DF2, so their agreement shows little. RPBE has no dispersion, and can leave a molecule unbound on those structures, which acts as a false barrier to its landing, so its kinetics means little for bulky precursors.", "network": "The steps were listed by rule: the loss of each ligand, the scissions of small fragments, chosen transfers of H and of ligands, and the ways to volatile products. A step outside that list may be faster. A metal complex or silane that any of our cycles doses is taken only in the pose in which it lands, even where a step makes it on the face. Some have a form that is lower by 0.2 to about 2 eV, so such a step can be far too slow. A larger ligand breaks down only by the one or two routes that a rough search with the learned potential PET-MAD found easiest, and takes H in one order. That choice matters: for one Ru precursor, adding other cycles' carbon fragments cut the growth 7 to 600 times, and the precursor's own deposition thousands of times.", "rates": "Harmonic transition-state theory, on the adsorbates' own modes less a saddle's lowest, with those under 50 cm⁻¹ raised to that, and ideal gases with their full entropy. There's no tunnelling, and equivalent paths count once. Diffusion and a molecule's landing in its adsorbed state are assumed to have no barrier. An atom joins or leaves a solid, with no barrier, as a bare adatom. On a flat face a lone one usually lies well above the solid, so the last ligand may leave more easily at a real step or island. A metal atom can also do so with one of the face's O, as at a kink, and in a further run with one halogen. Either can give etching, which may or may not be real. Where DFT's layers of a compound film's own elements, or of Al or Zn, gather into islands, atoms also pass straight between those and the solids, which can speed etching as well as growth, though a step's values are a lone adatom's. Other atoms first have to leave theirs.", "simulation": "Our own mean-field rate equations, with 15 sites a nm² and nothing fitted to measurements, ran from the clean face for up to 100 cycles. Residues can go on building up for thousands, so even a growth that isn't marked as still changing may later fall, or stop. By-products never return, one with a metal, Si or B but no C or H leaves no faster than its vapour pressure in that functional allows (where it isn't also a reactant, and the calculated solids and 100 Pa of O2 can make it up; RPBE's is often many powers of ten above the others', and can give false etching), and the face keeps its structure. In a cycle, residues stay on top and block the face, and a solid that their chemical potentials favour is only noted. The precursor was also run by itself, on the steps that all its cycles on this face share, and once more with its metal's carbides, nitrides, oxides and phosphides free to grow and one atomic layer of the film within reach. Any carbon of its own can also become graphite, with no barrier, in a third such run, and in no other. In those three its own O, and its N except on a nitride, are crowded as its other fragments are. No other solid has a surface of its own, so the model can miss the growth of an oxide that ends a real window. The cycles ended sooner only where they repeated exactly, or were very slow to integrate. Any others are marked as still changing if their deposit varied by over 5% plus 0.005 atoms a nm² in the last 30, unless they swing. A swing's mean can depend on the time steps. The metal and each calculated compound of the film's two elements can grow, with no barrier to nucleation or to mixing, though a bare metal atom reaches a compound only through its pure solid, and one atomic layer of the earlier film can react in each cycle, or in the whole of a reactant's run by itself. Many windows rest on that depth. Si or B that nothing takes up stays adsorbed, so its dose limits itself by assumption. Bare foreign adatoms that are under 1e-20 a site name no solid, unless the face also holds islands of them, or bare carbon chains.", "crowding": "A fragment's binding weakens as in DFT's layers of it, or of one with the same two or more atoms other than H, and steeply beyond the densest, which a small cell can make too sharp for a large ligand. Any other, and NH3, is raised by the layer's spreading pressure times its van der Waals footprint, and if it's volatile by at most its binding. Any attraction in DFT's layers is left out, unless single atoms gather into islands. A gas with a calculated vapour pressure counts as volatile above 1e-4 Pa, a sharp switch that can itself start or stop the growth. Only this cycle's own layers lend their curves, so another cycle on this face may crowd the same fragment differently. A molecule that may lie on top of the layer takes almost no room, so one that evaporates slowly can pile up past a layer. A metal complex's saddle is raised as its reactants are, and any other by the mean of its two sides. There are no hydrogen bonds between unlike species, so NH3 and H2O are hindered too much. In 5678 of our rev-vdW-DF2 calculations of a fragment or a saddle in a layer of another, made after this rule was chosen, the mean rise was 0.52 eV, and 0.80 eV by this rule, whose mean error was 0.50 eV (77% of the rises' mean size). 40% of those layers were of O, CO, Cl or F, and 75% on pure metals. A full layer can jam, since a step's products need their whole size in it, which can give a false lack of growth. Growth can be very sensitive to those sizes: making one residue 7% smaller cut one cycle's a hundredfold, and giving fragments that differ only in H their own sizes, in place of one, moved some onsets by over 200 K, in several functionals alike. The model also assumes that H crowds only H, that bare metal atoms crowd only each other, that a co-reactant's own O, N, halogen, Si, B, Al or Zn species crowd only each other (but for O beside a halide or oxide precursor), and that all the rest crowd each other. In DFT's layers those groups do crowd each other. The assumption stands in for a real layer's defects and for reactions on top of it, so the groups' amounts can add up to more than a real face holds. One further run has a single group. Where a layer was calculated in two cells, and its lone fragment binds more strongly in the wider one than in the narrower, that gain is left out, as is any smaller repulsion."}, "checks_against_measurements": ["This model missed our pass mark against published processes (70% of each outcome right, and temperatures within 50 K, better than guessing their median and 75% in order). So did an earlier version, whose cases guided its changes. It ran at its own doses, on flat faces, and is fitted to no case, but wasn't built blind to any. Growth counted, self-limited or not, at any temperature that the paper tried, unless one foreign solid stayed favoured. The figures are rev-vdW-DF2's. Its new cases are too few for a pass. Of 6 processes that grew the metal, it grew it in 3, but all of those are just old cases with one more dose. In 6 that grew an oxide or a nitride, it grew no metal, but nothing else either. For 7 precursors, its temperatures of decomposition were a mean 219 K from the published ones (42% of the absolute temperature; +162 K with its sign), or 120 K (23%; +40 K) if their carbon can become graphite, against 85 K for guessing their median. Many of the published ones are only upper bounds, and one is disputed. On the old cases, which are no test of the changes, it grew the metal in 19 of the 24 that did (RPBE in 4, and rev-vdW-DF2 in 2 if every adsorbate crowds every other), and wrongly in 3 of the 11 that didn't. It was off by 78 K (16%; +58 K) in 18 lowest reported temperatures of growth, against 47 K for guessing, and by 267 K (50%; +255 K) in 8 of decomposition, or 126 K (24%; +37 K) with graphite, against 86 K. Temperatures outside 50 to 650 °C count as those ends, and without graphite 9 of the 15 precursors didn't decompose below 650 °C. Most of the processes that grew the metal burn the ligands of Ru, Rh or Ir, and none confirms the model's growth from a chloride, or of a silicide or an aluminide.", "Against the tabulated enthalpies of 26 whole reactions of 12 precursors (halides, carbonyls and RuO₄), for each molecule of precursor, the mean absolute error was 1.57 eV (47% of the mean size) in rev-vdW-DF2, 1.59 (47%) in r²SCAN+rVV10, 1.94 (57%) in optB88-vdW and 1.76 (52%) in RPBE. Every one was too far uphill in every method, so the methods' spread doesn't show this error. VASP repeated three of them in all but RPBE, and was a further 0.05 to 0.36 eV uphill (2% to 13% of the error). In rev-vdW-DF2, 93 differences between them of over 0.3 eV (5.1 on average) were 15% off, and 95% had the right sign. So rev-vdW-DF2 missed our pass mark (0.5 eV and 15%). For 3 that burn two precursors' ligands, the mean absolute error was 5.53 eV (8.9% of the mean size) in rev-vdW-DF2, 4.46 (7.1%) in r²SCAN+rVV10, 5.67 (9.1%) in optB88-vdW and 4.88 (7.8%) in RPBE. So rev-vdW-DF2 missed our pass mark (the same).", "Against 15 barriers of small molecules on Ru, Rh, Ir and NiAl, derived from measurements (three are those of functionals that match molecular beams, one of them RPBE), the mean absolute error was 0.41 eV (46% of the mean size) in rev-vdW-DF2, 0.50 (55%) in r²SCAN+rVV10, 0.35 (39%) in optB88-vdW and 0.16 (18%) in RPBE. On average rev-vdW-DF2 put the 7 from the gas 0.56 eV (77%) too low, the 5 splittings on the surface 0.29 eV (31%) too low and the 3 recombinations 0.28 eV (22%) too high. In rev-vdW-DF2, 29 differences between them of over 0.2 eV (0.87 on average) were 58% off, and 86% had the right sign. So rev-vdW-DF2 missed our pass mark (0.2 eV and 25%, with differences under 50% off and 85% right in sign). RPBE met it. Trends between faces are barely tested. No measured case had a halogen, a precursor or a large ligand, or was on Mo or a silicide.", "Against 9 binding energies of H, O and small molecules on Ru, Rh and Ir, derived from measurements, the mean absolute error was 0.33 eV (29% of the mean size) in rev-vdW-DF2, 0.49 (43%) in r²SCAN+rVV10, 0.33 (29%) in optB88-vdW and 0.29 (25%) in RPBE. In rev-vdW-DF2, all of them were too strong. RPBE's error is mostly that of NH₃ and two alkanes, which it binds too weakly or not at all. In rev-vdW-DF2, 7 differences between them of over 0.2 eV (0.61 on average) were 25% off, and 100% had the right sign. So rev-vdW-DF2 missed our pass mark (0.2 eV and 25%, with differences under 50% off and 85% right in sign). Trends between faces are barely tested. No measured case had a halogen, a precursor or a large ligand, or was on Mo or a compound."], "this_network": {"fragments": 80, "steps": {"with a saddle": 117, "with no saddle on their lowest proposed path": 2, "with an estimated top": 1, "dropped, since a fragment of theirs falls apart by itself": 1}, "layers": 18}, "how_steps_are_given": "Each functional's list is the reaction energy and the barrier (electronic, in eV), and log10 of the rate constant per second at 200, 300 and 400 °C. All are for the bare face, and count from reactants that lie apart, so crowding changes them. A rate is the constant times each reactant's coverage, and a landing's is for one site at its dose's pressure. The bonds and the prefactor are rev-vdW-DF2's, and the prefactor goes with the electronic barrier at 300 °C. The lists of fastest steps rank only scissions, chosen transfers and desorption, and not additions or most other reverse steps, which may be faster.", "cycle": {"simulation": "rev-vdW-DF2's at 50 °C", "outcome": "unlimited growth, off the film's composition", "its mean cycle's balance for each Ni atom, to two figures, without traces but with side reactions, which an endless supply of gas can make huge": "Ni(Me-amd)2(g) → 0.96 Ni(s) + 2 CH3NC(CH3)NCH2(g) + H2(g)", "doubt": "For its gases to leave at 50 °C, the model's crowding has to weaken their binding: CH3NC(CH3)NCH2's by at least 1.4 eV. On a real face they may stay, or react in another way.", "route": "One closed route along that cycle's net flows, for one unit of Ni. Others run beside it, so its net reaction needn't be the balance. On balance this route takes up no SiH3Cl.", "net": {"reaction": "Ni(Me-amd)2(g) → Ni(s) + 2 CH3NC(CH3)NCH2(g) + H2(g)", "electronic energy, and free energy at 200, 300 and 400 °C with each gas at 1 bar, in eV": {"rev-vdW-DF2": [1.84, 0.12, -0.17, -0.46], "r²SCAN+rVV10": [2.14, 0.43, 0.13, -0.16], "optB88-vdW": [1.84, 0.13, -0.17, -0.46], "RPBE": [1.48, -0.24, -0.53, -0.83]}, "agreement": "The functionals disagree on the sign at 300 °C, where they differ by up to 0.66 eV, or 264% of its mean size.", "by_other_methods": {"about": "Enthalpy at 298 K, partly from measurement. The gases and the solid's free atoms are in each method, in Gaussians, with rev-vdW-DF2's vibrations. The atoms condense by their elements' measured enthalpies of sublimation (CRC Handbook, 2000), and a compound forms from its elements in rev-vdW-DF2. It has no spin–orbit coupling, whose lowering of a heavy atom would put deposition further downhill. No rate or simulation uses it. Against the tabulated enthalpies of 12 reductions of gaseous halides and oxides by H₂, the mean absolute error was 0.46 eV (20% of the mean size) in ωB97M-V, 0.55 (23%) in ωB97M(2) and 0.35 (15%) in CCSD(T). So ωB97M-V missed our pass mark (0.5 eV and 15%). On the 26 reactions by which the slabs' methods were checked, the mean absolute error was 0.72 eV (21% of the mean size) in ωB97M-V, 0.85 (25%) in ωB97M(2) and 0.32 (9.4%) in CCSD(T). On the 3 that burn ligands, the mean absolute error was 1.68 eV (2.7% of the mean size) in ωB97M-V, 1.68 (2.7%) in ωB97M(2) and 0.32 (2.1%) in CCSD(T) (on the 1 that gave a value). No scored case had Rh or Ir. The double hybrid ωB97M(2) can break down on Ni and Co complexes: it gives 4.0 eV for Ni(CO)4 → Ni + 4 CO, over twice CCSD(T)'s 1.9. No scored case had Co.", "enthalpy_at_25_°C_eV": {"CCSD(T)": 1.85, "ωB97M-V": 1.36, "ωB97M(2)": 2.3}}}, "doses": [{"dose": "Ni(Me-amd)2", "sum": "Ni(Me-amd)2(g) → Ni(s) + 2 CH3NC(CH3)NCH2(g) + H2(g)", "steps": [{"step": "Ni(Me-amd)2(g) → Ni(Me-amd)2*", "rev-vdW-DF2": [-4.35, 0.0, 3.7, 3.7, 3.7], "r²SCAN+rVV10": [-4.62, 0.0, 3.7, 3.7, 3.7], "optB88-vdW": [-4.39, 0.0, 3.7, 3.7, 3.7], "RPBE": [-1.92, 0.0, 3.7, 3.7, 3.7]}, {"step": "Ni(Me-amd)2* → Ni(Me-amd)* + Me-amd*", "note": "Its lowest proposed path had no saddle. Any further barrier is the height of a pose on that path over the lowest one.", "rev-vdW-DF2": [-0.32, 0.0, 13.0, 13.1, 13.0], "r²SCAN+rVV10": [-0.47, 0.0, 13.0, 13.1, 13.1], "optB88-vdW": [-0.27, 0.0, 13.0, 13.1, 13.1], "RPBE": [-0.55, 0.0, 13.0, 13.1, 13.1], "log10_prefactor": 13.1}, {"step": "Ni(Me-amd)* → Ni* + Me-amd*", "rev-vdW-DF2": [0.11, 0.4, 8.8, 9.5, 10.0], "r²SCAN+rVV10": [0.2, 0.48, 7.9, 8.8, 9.4], "optB88-vdW": [0.05, 0.36, 9.2, 9.8, 10.3], "RPBE": [0.02, 0.26, 10.3, 10.7, 11.1], "bonds_at_the_saddle": "Ni–N 2.76 Å", "log10_prefactor": 13.0}, {"step": "Me-amd* → CH3NC(CH3)NCH2* + H*", "times": "2", "rev-vdW-DF2": [0.19, 0.84, 5.5, 6.8, 7.8], "r²SCAN+rVV10": [0.16, 0.83, 5.7, 7.0, 7.9], "optB88-vdW": [0.27, 0.96, 4.3, 5.8, 6.9], "RPBE": [0.27, 0.94, 4.5, 6.0, 7.1], "bonds_at_the_saddle": "C–H 1.55 Å", "log10_prefactor": 14.2}, {"step": "CH3NC(CH3)NCH2* → CH3NC(CH3)NCH2(g)", "times": "2", "rev-vdW-DF2": [2.77, 2.77, -9.8, -4.9, -1.4], "r²SCAN+rVV10": [3.11, 3.11, -13.5, -7.9, -4.0], "optB88-vdW": [2.75, 2.75, -9.6, -4.7, -1.3], "RPBE": [1.47, 1.47, 4.0, 6.5, 8.3], "log10_prefactor": 19.4}, {"step": "2 H* → H2*", "rev-vdW-DF2": [-0.04, 0.4, 9.3, 10.1, 10.7], "r²SCAN+rVV10": [-0.05, 0.37, 9.7, 10.4, 10.9], "optB88-vdW": [-0.09, 0.4, 9.4, 10.2, 10.7], "RPBE": [-0.01, 0.47, 8.7, 9.6, 10.2], "bonds_at_the_saddle": "H–H 1.59 Å", "log10_prefactor": 13.7}, {"step": "H2* → H2(g)", "rev-vdW-DF2": [0.58, 0.58, 9.0, 9.9, 10.6], "r²SCAN+rVV10": [0.73, 0.73, 7.4, 8.6, 9.5], "optB88-vdW": [0.52, 0.52, 9.7, 10.5, 11.1], "RPBE": [0.37, 0.37, 11.2, 11.7, 12.1], "log10_prefactor": 15.0}, {"step": "Ni* → Ni(s)", "reaction_energy_eV": {"rev-vdW-DF2": -0.06, "r²SCAN+rVV10": -0.2, "optB88-vdW": -0.02, "RPBE": 0.08}}]}]}, "competing_reactions": {"fastest_steps_of_each_reactant_and_ligand": {"Ni(Me-amd)2*": [{"step": "Ni(Me-amd)2* → Ni(Me-amd)* + Me-amd*", "values": "as above"}, {"step": "Ni(Me-amd)2* → Ni(CH3NC(CH3)NCH2)(Me-amd)* + H*", "rev-vdW-DF2": [0.15, 0.77, 5.9, 7.1, 7.9], "r²SCAN+rVV10": [-0.01, 0.77, 5.9, 7.1, 8.0], "optB88-vdW": [0.25, 0.86, 4.9, 6.3, 7.3], "RPBE": [0.19, 0.98, 3.6, 5.2, 6.3], "bonds_at_the_saddle": "C–H 1.74 Å", "log10_prefactor": 13.9}, {"step": "Ni(Me-amd)2* + H* → Ni(Me-amd)* + HMe-amd*", "note": "Its top is the highest of several saddles.", "rev-vdW-DF2": [-0.4, 0.89, 4.0, 5.6, 6.8], "r²SCAN+rVV10": [-0.53, 0.89, 4.0, 5.6, 6.8], "optB88-vdW": [-0.36, 0.88, 4.1, 5.7, 6.8], "RPBE": [-0.63, 0.76, 5.4, 6.7, 7.7], "bonds_at_the_saddle": "Ni–N 1.96 Å, N–H 1.43 Å", "log10_prefactor": 13.5}, {"step": "Ni(Me-amd)2* → Ni(Me-amd)2(g)", "rev-vdW-DF2": [4.35, 4.35, -24.0, -16.1, -10.6], "r²SCAN+rVV10": [4.62, 4.62, -26.9, -18.5, -12.6], "optB88-vdW": [4.39, 4.39, -24.4, -16.4, -10.8], "RPBE": [1.92, 1.92, 2.0, 5.3, 7.7], "log10_prefactor": 22.2}], "SiH3Cl*": [{"step": "SiH3Cl* → SiH2Cl* + H*", "rev-vdW-DF2": [-0.38, 0.04, 12.9, 13.0, 13.0], "r²SCAN+rVV10": [-0.49, 0.04, 12.9, 13.0, 13.0], "optB88-vdW": [-0.24, 0.05, 12.8, 12.9, 12.9], "RPBE": [-0.37, 0.05, 12.8, 12.9, 12.9], "bonds_at_the_saddle": "Si–H 2.10 Å", "log10_prefactor": 13.3}, {"step": "SiH3Cl* → SiH3* + Cl*", "rev-vdW-DF2": [-0.56, 0.6, 6.5, 7.6, 8.4], "r²SCAN+rVV10": [-0.7, 0.62, 6.4, 7.5, 8.3], "optB88-vdW": [-0.46, 0.64, 6.1, 7.3, 8.1], "RPBE": [-0.43, 0.66, 5.9, 7.1, 7.9], "bonds_at_the_saddle": "Si–Cl 3.14 Å", "log10_prefactor": 12.9}, {"step": "SiH3Cl* → SiH3Cl(g)", "rev-vdW-DF2": [1.84, 1.84, -2.5, 0.9, 3.2], "r²SCAN+rVV10": [2.12, 2.12, -5.4, -1.6, 1.1], "optB88-vdW": [1.7, 1.7, -1.0, 2.1, 4.2], "RPBE": [1.07, 1.07, 5.8, 7.7, 9.0], "log10_prefactor": 17.0}], "Me-amd*": [{"step": "Me-amd* → CH3NC(CH3)NCH2* + H*", "values": "as above"}]}, "the_precursor_alone": {"about": "One dose and purge of the precursor on the clean face at 400 °C, in rev-vdW-DF2's simulation.", "gases_given_off_less_taken_up_per_nm2": {"H2(g)": 240000, "CH3NC(CH3)NCH2(g)": 210000, "Ni(Me-amd)2(g)": -130000, "HCN(g)": 110000, "C2H2(g)": 53000, "C2H4(g)": 2600, "HMe-amd(g)": 32}, "left_on_each_nm2": {"C2*": 3.9, "Ni*": 3.9}, "one_of_its_routes": "Ni(Me-amd)2(g) → Ni(s) + 2 CH3NC(CH3)NCH2(g) + H2(g)", "steps": [{"step": "Ni(Me-amd)2(g) → Ni(Me-amd)2*", "values": "as above"}, {"step": "Ni(Me-amd)2* → Ni(Me-amd)* + Me-amd*", "values": "as above"}, {"step": "Ni(Me-amd)* → Ni* + Me-amd*", "values": "as above"}, {"step": "Me-amd* → CH3NC(CH3)NCH2* + H*", "times": "2", "values": "as above"}, {"step": "CH3NC(CH3)NCH2* → CH3NC(CH3)NCH2(g)", "times": "2", "values": "as above"}, {"step": "2 H* → H2*", "values": "as above"}, {"step": "H2* → H2(g)", "values": "as above"}, {"step": "Ni* → Ni(s)", "values": "as above"}]}, "by_thermodynamics": {"about": "Each reactant's most favourable overall reaction by itself or with the film, whatever its rate, among the calculated solids and this network's gases, by rev-vdW-DF2's free energy at 300 °C.", "Ni(Me-amd)2": {"reaction": "15 Ni2Si(s) + Ni(Me-amd)2(g) → Ni31Si12(s) + Si3N4(s) + 7/2 C(s) + 9/2 CH4(g)", "electronic energy, and free energy at 200, 300 and 400 °C with each gas at 1 bar, in eV": {"rev-vdW-DF2": [-8.43, -10.27, -10.58, -10.87], "r²SCAN+rVV10": [-9.16, -11.0, -11.3, -11.6], "optB88-vdW": [-9.36, -11.19, -11.5, -11.8], "RPBE": [-7.14, -8.97, -9.28, -9.58]}, "agreement": "The functionals agree on the sign at 300 °C, where they differ by up to 2.22 eV, or 21% of its mean size."}, "SiH3Cl": {"reaction": "3/4 Ni2Si(s) + SiH3Cl(g) → 3/2 NiSi(s) + 1/4 SiCl4(g) + 3/2 H2(g)", "electronic energy, and free energy at 200, 300 and 400 °C with each gas at 1 bar, in eV": {"rev-vdW-DF2": [-0.48, -0.79, -0.85, -0.9], "r²SCAN+rVV10": [-0.42, -0.73, -0.79, -0.85], "optB88-vdW": [-0.39, -0.7, -0.75, -0.81], "RPBE": [-0.24, -0.56, -0.61, -0.67]}, "agreement": "The functionals agree on the sign at 300 °C, where they differ by up to 0.24 eV, or 32% of its mean size."}}, "decomposition_in_the_gas": {"method": "Single points in Gaussian bases in our DFT code, on PBE0-D3(BJ) structures, for the single steps that a search with the learned potential OrbMol-v2 found likeliest. Saddles have transition-state theory's rates, and bonds that break without one a ceiling, from rejoining at every collision. The rates are for 10 Pa of the vapour in 100 Pa of N2, and are forward ones alone, so less is lost where the products rejoin. Surfaces, chains and routes of several steps aren't counted, and can be far faster. Against 5 measured rates of silanes' and aluminium alkyls' eliminations at high pressure, the rates were off by a mean factor of 18.1 in ωB97M-V, 19.8 in PBE0-D3(BJ) and 86.0 in r²SCAN-D4. As free-energy barriers, in ωB97M-V, 8 differences between them of over 0.2 eV (0.68 on average) were 29% off, and 100% had the right sign. So ωB97M-V missed our pass mark (tenfold, with differences under 50% off and 85% right in sign). No transition metal's rate was checked, nor the slowing at low pressure. These rates aren't in the simulation.", "Ni(Me-amd)2": {"fastest_at_400_°C": "Ni(Me-amd)2 → NiH(Me-amd) + CH3NC(CH3)NCH2", "doubts": ["Some of these results are doubtful; see the notes after them."], "log10 of a ceiling on the calculated channels' forward rate per second at 200, 300 and 400 °C": {"ωB97M-V": [-7.4, -2.3, 1.3], "PBE0-D3(BJ)": [-8.8, -3.4, 0.4], "r²SCAN-D4": [-7.5, -3.5, -0.3], "ωB97M(2)": [-10.5, -4.7, -1.8], "CCSD(T)": [-9.3, -5.1, -1.8]}, "notes_on_the_results": {"doubts": ["The fastest channel, Ni(Me-amd)2 → NiH(Me-amd) + CH3NC(CH3)NCH2, needs a change of spin, so its real rate may be lower by many powers of ten.", "ωB97M-V's energy of Ni(Me-amd)2 → NiH(Me-amd) + CH3NC(CH3)NCH2 is 43 kJ/mol below CCSD(T)'s 326 (both electronic), so the main value is unsure.", "The energy of Ni(Me-amd)2 → NiH(Me-amd) + CH3NC(CH3)NCH2 by ωB97M(2) lies 43 kJ/mol outside the other functionals' 283 to 305 (all electronic). Either side may be wrong."]}}, "SiH3Cl": {"fastest_at_400_°C": "SiH3Cl → SiHCl + H2", "log10 of the calculated channels' forward rate per second at 200, 300 and 400 °C": {"ωB97M-V": [-16.1, -11.2, -7.7], "PBE0-D3(BJ)": [-14.9, -10.2, -6.9], "r²SCAN-D4": [-14.4, -9.8, -6.6], "ωB97M(2)": [-17.2, -12.1, -8.5], "CCSD(T)": [-16.5, -11.5, -8.0]}}}}, "simulated_growth": {"about": "Simulated every 25 °C. Growth is the metal's atoms a nm² in the last cycle, and counts from 0.15. It's unlimited, as in chemical vapour deposition, if it's over 30 or if a dose of the precursor by itself still deposits over a quarter as much after 200 to 1,900 s of it, on the shared steps, which lack any traps or routes that this cycle's add. That deposit may then still be changing, by tenfold or more. What one reactant deposits otherwise is named at about that share, and etching is a net loss of the metal. Such rates assume an endless supply of gas. Self-limited growth needn't be saturated, since the cycle may clear the residues that stop a reactant by itself. A window is where growth is self-limited, the metal's share of the deposit is within 9 at.% of the film's, the precursor doesn't go on depositing with its residues, and no foreign solid is named. One is named only if it's favoured at the end of every dose (in unlimited growth, of the precursor's), among the elements and the incomplete set of compounds, nearly all binary, that were calculated. The face also has to hold over one atom a nm² of each of its foreign elements, even if only in whole ligands, so a solid may be favoured within a window too. Of several, the one that gains most for each of its atoms is named, though another may be more stable. Where the cycles swing, and no solid passes that test in all of them, one that passes it in over half of them is named. All four functionals put every checked deposition from a halide, a carbonyl or RuO4 too far uphill, by about half of its enthalpy's mean size, so a lack of growth, or etching, may be false even where they agree.", "doubt": "Any metal from the precursor by itself grows at this compound face's rates, though it would soon cover the face, so such growth may be false. As the precursor lands, a ligand already lets go of much of its hold on the metal, so its binding includes that, and its first barriers aren't those of the whole molecule. Whether a search finds such a form is partly chance, and can make similar precursors' binding differ by over 2 eV. The precursor's carbon has no sink in the model's main runs, so any that stays shuts the face, and limits the growth by assumption. A lack of deposition by the precursor alone, or a window's upper end, is therefore no sign that it's stable. In the other limit, if its carbon can also become graphite with no barrier, which may be too easy, the precursor alone first goes on depositing at 50 °C in rev-vdW-DF2. Only bare C atoms and chains become graphite, so any other fragments can jam the face, and delay that by over 100 K. Near or below the simulated amounts of Si* and SiCl*, DFT's layers rebuild the face or react, so their saturation is unsure, and a real face may go on reacting.", "rev-vdW-DF2": {"outcomes": {"50 to 125 °C": "unlimited growth, off the film's composition", "150 °C": "unlimited growth, off the film's composition, with solid C favoured", "175 °C": "unlimited growth, with solid Si3N4 favoured", "200 to 650 °C": "unlimited growth, off the film's composition, with solid C favoured"}, "°C": [100, 150, 200, 250, 300, 350, 400], "Ni in a cycle": [500, 33000, 160000, 150000, 140000, 140000, 130000], "Si in a cycle": [5.3, 8.0, 160000, 150000, 290000, 280000, 270000], "Ni from the precursor alone, with no sink for its carbon": [930, 21000, 160000, 150000, 140000, 140000, 130000], "Ni from the precursor alone, if its residues can form solids, and its carbon graphite, with no barrier": [930, 38000, 160000, 150000, 140000, 140000, 130000], "still_changing_in_the_last_cycle": "75 °C", "where_the_layer_swings_from_cycle_to_cycle_so_that_the_last_ones'_mean_is_given": "50 °C", "C left in broken ligands by its first dose": [17, 12, 8.3, 8.5, 8.1, 7.8, 7.8]}, "r²SCAN+rVV10": {"outcomes": {"50 °C": "unlimited growth, off the film's composition, with solid NiCl2 favoured", "75 to 100 °C": "unlimited growth, off the film's composition", "125 to 200 °C": "unlimited growth, off the film's composition, with solid Si3N4 favoured", "225 °C": "unlimited growth, off the film's composition, with solid C favoured", "250 °C": "unlimited growth, with solid C favoured", "275 to 650 °C": "unlimited growth, off the film's composition, with solid C favoured"}, "°C": [100, 150, 200, 250, 300, 350, 400], "Ni in a cycle": [48, 530, 15000, 86000, 130000, 130000, 130000], "Si in a cycle": [0.38, 7.3, 9.0, 43000, 260000, 260000, 270000], "Ni from the precursor alone, with no sink for its carbon": [56, 170, 15000, 86000, 130000, 130000, 130000], "Ni from the precursor alone, if its residues can form solids, and its carbon graphite, with no barrier": [56, 280, 15000, 86000, 130000, 130000, 130000], "still_changing_in_the_last_cycle": "100 °C", "C left in broken ligands by its first dose": [16, 12, 8.1, 8.1, 8.8, 8.9, 8.5]}, "optB88-vdW": {"outcomes": {"50 to 100 °C": "unlimited growth, off the film's composition", "125 to 150 °C": "unlimited growth, off the film's composition, with solid Si3N4 favoured", "175 to 650 °C": "unlimited growth, off the film's composition, with solid C favoured"}, "°C": [100, 150, 200, 250, 300, 350, 400], "Ni in a cycle": [500, 8400, 76000, 150000, 140000, 140000, 130000], "Si in a cycle": [4.9, 10, 76000, 150000, 290000, 280000, 270000], "Ni from the precursor alone, with no sink for its carbon": [500, 8400, 76000, 150000, 140000, 140000, 130000], "Ni from the precursor alone, if its residues can form solids, and its carbon graphite, with no barrier": [500, 8400, 76000, 150000, 140000, 140000, 130000], "C left in broken ligands by its first dose": [18, 11, 5.0, 5.0, 4.6, 4.5, 4.6]}, "RPBE": {"outcomes": {"50 to 200 °C": "unlimited growth, off the film's composition", "225 °C": "unlimited growth", "250 to 275 °C": "unlimited growth, off the film's composition, with solid C favoured", "300 to 650 °C": "unlimited growth, off the film's composition"}, "°C": [100, 150, 200, 250, 300, 350, 400], "Ni in a cycle": [1900, 28000, 160000, 150000, 140000, 140000, 130000], "Si in a cycle": [4.2, 220, 18000, 220000, 290000, 280000, 270000], "Ni from the precursor alone, with no sink for its carbon": [1900, 28000, 160000, 150000, 140000, 140000, 130000], "Ni from the precursor alone, if its residues can form solids, and its carbon graphite, with no barrier": [1900, 28000, 160000, 150000, 140000, 140000, 130000], "C left in broken ligands by its first dose": [0.17, 0, 0, 0, 0, 0, 0]}, "rev-vdW-DF2, if every adsorbate crowds every other": {"50 to 75 °C": "no growth of Ni2Si", "100 °C": "unlimited growth", "125 °C": "unlimited growth, off the film's composition", "150 °C": "unlimited growth", "175 to 250 °C": "unlimited growth, off the film's composition", "275 to 300 °C": "unlimited growth, with solid C favoured", "325 to 375 °C": "unlimited growth, off the film's composition, with solid C favoured", "400 to 650 °C": "no growth of Ni2Si"}, "rev-vdW-DF2, if a metal atom can join or leave the film with one halogen, as at a kink": {"50 to 100 °C": "unlimited growth, off the film's composition", "125 °C": "unlimited growth, off the film's composition, with solid Si3N4 favoured", "150 °C": "unlimited growth, off the film's composition, with solid C favoured", "175 °C": "unlimited growth, with solid Si3N4 favoured", "200 to 650 °C": "unlimited growth, off the film's composition, with solid C favoured"}}, "one_simulated_cycle": {"about": "The mean of the last 31 of the 100 cycles, which swing, of rev-vdW-DF2's simulation at 50 °C, on each nm². Only the largest amounts are given.", "doses": [{"dose": "Ni(Me-amd)2", "gases_given_off_less_taken_up": {"CH3NC(CH3)NCH2(g)": 170, "Ni(Me-amd)2(g)": -84, "H2(g)": 82, "SiHCl3(g)": 0.43, "SiCl2(g)": 0.28, "SiCl3N(C(CH3)(NCH3))(CH3)(g)": 0.23, "SiH3Cl(g)": 0.2}, "left_after_its_purge": {"CH3NC(CH3)NCH2*": 4.0, "NiCl2*": 2.6, "Ni*": 2.0, "SiN(C(CH3)(NCH3))(CH3)*": 0.45, "SiClN(C(CH3)(NCH3))(CH3)*": 0.31}, "change_in_solids": {"Ni(s)": 81, "Ni2Si(s)": 1.1, "NiSi(s)": -0.041, "Ni3Si(s)": 0.034}}, {"dose": "SiH3Cl", "gases_given_off_less_taken_up": {"H2(g)": 4.7, "SiH3Cl(g)": -2.8, "CH3NC(CH3)NCH2(g)": 0.82, "SiH2Cl2(g)": 0.023}, "left_after_its_purge": {"CH3NC(CH3)NCH2*": 4.0, "SiCl*": 3.1, "NiCl2*": 2.6, "Ni*": 2.0, "CH2NC(CH3)NC*": 0.075}, "change_in_solids": {"Ni(s)": -0.55, "NiSi(s)": 0.28, "Ni3Si2(s)": 0.059}}]}, "simulated_window_up_to_400_°C": {"rev-vdW-DF2": "none", "r²SCAN+rVV10": "none", "optB88-vdW": "none", "RPBE": "none", "agreement": "No functional has one.", "rev-vdW-DF2, if every adsorbate crowds every other": "none", "rev-vdW-DF2, if a metal atom can join or leave the film with one halogen, as at a kink": "none"}}